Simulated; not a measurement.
{"formula": "SrTiO3", "space_group": "P4mm", "property": "Seebeck coefficient against doping and temperature", "of": {"carriers": "holes"}, "method": {"name": "Boltzmann equation at a constant relaxation time, on r²SCAN's bands with spin–orbit coupling", "program": "The DFT code and BoltzTraP2 26.3.1"}, "notes": ["BoltzTraP2 interpolated the bands from 273 k-points that symmetry leaves distinct, and misses further points near the edges by about 1 meV.", "Each mass is that of one parabolic band with as many holes and the same conductivity or Seebeck coefficient.", "The values without an axis are for grains of all orientations side by side.", "While one sign of carrier conducts, the coefficient depends on how the relaxation time changes with energy, and not on its length. The second set of values has scattering in proportion to the density of states, which in doped crystals missed measurements by more, nearly always falling short, and sometimes had the wrong sign.", "Doping only moves the Fermi level in the static crystal's bands, which is crude at 10²¹ per cm³. Phonon drag and polarons are left out, and whether the crystal can be so doped or so heated isn't calculated.", "The remaining notes are on the crystal's structure and ground state.", "The gap in r²SCAN is typically 20 to 30% too narrow, by our tests."], "caution": "Some of these results are doubtful; see the notes after them.", "values": {"net_doping_per_cm3": [1e+18, 1e+19, 1e+20, 1e+21], "seebeck_coefficient_microvolt_per_K": {"300 K": [672, 475, 289, 140], "600 K": [790, 592, 396, 208], "900 K": [840, 642, 444, 249]}, "seebeck_coefficient_with_scattering_by_density_of_states_microvolt_per_K": {"300 K": [549, 353, 173, 84], "600 K": [704, 506, 314, 160], "900 K": [784, 586, 390, 211]}, "seebeck_coefficient_by_axis_microvolt_per_K": {"a": {"300 K": [657, 460, 275, 130], "600 K": [778, 580, 384, 199], "900 K": [831, 633, 435, 242]}, "c": {"300 K": [769, 571, 372, 173], "600 K": [832, 634, 435, 233], "900 K": [864, 666, 467, 268]}}, "conductivity_over_relaxation_time_1e18_per_ohm_m_s": {"300 K": [0.016, 0.16, 1.6, 15], "600 K": [0.015, 0.15, 1.5, 15], "900 K": [0.015, 0.15, 1.5, 14]}, "conductivity_over_relaxation_time_by_axis_1e18_per_ohm_m_s": {"a": {"300 K": [0.021, 0.21, 2.0, 18], "600 K": [0.018, 0.17, 1.7, 16], "900 K": [0.016, 0.16, 1.6, 16]}, "c": {"300 K": [0.0066, 0.067, 0.73, 10], "600 K": [0.01, 0.1, 1.1, 12], "900 K": [0.012, 0.12, 1.2, 12]}}, "fermi_level_below_the_valence_band_top_eV": {"300 K": [-0.12, -0.06, 0.0, 0.09], "600 K": [-0.32, -0.2, -0.08, 0.05], "900 K": [-0.55, -0.37, -0.19, 0.01]}, "conductivity_mass_in_electron_masses": {"300 K": [1.7, 1.7, 1.8, 1.9], "600 K": [1.9, 1.9, 1.9, 1.9], "900 K": [1.9, 1.9, 1.9, 1.9]}, "seebeck_mass_in_electron_masses": {"300 K": [4.0, 4.0, 4.3, 5.5], "600 K": [5.0, 5.0, 5.0, 5.1], "900 K": [4.9, 4.9, 4.9, 4.8]}, "highest_power_factor_over_relaxation_time_1e10_W_per_m_K2_s": {"300 K": 30, "600 K": 64, "900 K": 90}, "doping_at_that_power_factor_per_cm3": {"300 K": 1e+21, "600 K": 1e+21, "900 K": 1e+21}, "seebeck_coefficient_at_that_power_factor_microvolt_per_K": {"300 K": 140, "600 K": 208, "900 K": 249}, "gap_of_these_bands_eV": 2.27}, "structure": {"cell": {"a": 3.904, "c": 3.922}, "sites": [["Sr", "1a", 0, 0, 0], ["Ti", "1b", 0.5, 0.5, 0.4965], ["O", "1b", 0.5, 0.5, 0.0161], ["O", "2c", 0.5, 0, 0.516]], "relaxed_in": "r²SCAN", "starting_structure": "a calculated one from the Open Quantum Materials Database"}, "ground_state": {"method": "r²SCAN", "program": "dft", "energy_above_hull_meV_per_atom": 0, "magnetic_order": "none"}, "notes_on_the_results": {"notes": ["The bands have a gap of 2.27 eV, against a gap of 2.28 eV without spin–orbit coupling.", "Within 0.3 eV of their top, the valence bands have maxima at A (one valley) and at A (one valley, shared by 2 bands, 0.04 eV lower). Valleys with a barrier of under 15 meV between them count as one.", "The highest power factor is sought among the dopings of 10¹⁷ to 10²¹ per cm³ that give the coefficient the carriers' own sign, and leave the Fermi level within 0.5 eV of the gap. At 300, 600 and 900 K it is still rising at one of those limits."], "on_the_method": {"known_error": "In our only tests with gaps over 1 eV in r²SCAN, on three oxides and TiCoSb, whose gaps reach 2.2 eV, it fell short of all 14 measured coefficients, typically by a third."}}, "run_times": {"this_property": ["r²SCAN+SOC single point with band energies, 2 runs (5 atoms, 128 k-points): 14 s (bands at 60 k-points) and 15 s (bands at 70 k-points) on 4 vCPUs (AMD EPYC).", "r²SCAN+SOC single point with band energies (5 atoms, 128 k-points, bands at 183 k-points): 11 s on 16 vCPUs (AMD EPYC).", "BoltzTraP2, band interpolation and Boltzmann transport (5 atoms, 14 bands, 273 irreducible k-points): 13 s on 4 vCPUs (AMD EPYC).", "BoltzTraP2, band interpolation and search for valleys (5 atoms, 14 bands, 273 irreducible k-points): 7 s on 4 vCPUs (AMD EPYC).", "Together these used 6.2 vCPU-minutes."]}}